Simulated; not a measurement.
{"property": "capture of carriers at a defect's level", "host": "4H-SiC", "formula": "SiC", "space_group": "P6_3mc", "defect": "Ca on a site of Si", "symbol": "Ca_Si", "level": "(-1/-2)", "lies_on": "the quasi-cubic site of Si", "series": ["Capture at the levels of Ca_Si in 4H-SiC", "Capture at the (-1/-2) level of Ca_Si in 4H-SiC, alone and with a neighbouring defect", "Capture at the (-1/-2) level of defects on a site of Si in 4H-SiC", "Capture at the (-1/-2) level of Ca on a group-IV site, in several hosts"], "method": "Every value is calculated by DFT, and not measured, in our plane-wave PAW DFT code. Each is under its method's name: the screened hybrid HSE06; DD-r²SCAN, which is r²SCAN with a share of 1/ε∞ = 0.151 of unscreened exact exchange; the middle-range hybrid HISS; or plain r²SCAN, whose gap is too narrow. The cell has 160 sites, on r²SCAN's lattice, with a shifted 2×2×2 k-mesh and smooth cutoffs centred on 390 eV (HSE06, DD-r²SCAN, HISS and r²SCAN). Each charge's start came from a search of many sites, shapes and spins in r²SCAN and HSE06. HSE06 relaxed those starts. To find two states that a downhill path joins, one charge's structure is then given the other charge and relaxed. Each method relaxed both states at those spins, and followed each along the line through the minima, with closed shells kept unpolarised. Lower electronic states were searched for at both minima's structures, and not at the other points. The points take a looser SCF tolerance than the default, which moved a test's energy by under 0.2 meV. Where the carrier leaves its orbital on the defect, the difference of the two curves is extended as a straight line. Levels have Kumagai and Oba's correction (Phys. Rev. B 89, 195205), and count from that method's own band edges. The ions beyond the cell are added, as a second vibration that a point charge displaces, to the relaxation energies, Huang–Rhys factors, light, barriers and cross-sections. Cross-sections follow Alkauskas, Yan and Van de Walle (Phys. Rev. B 90, 075202), on each method's anharmonic curves. All take HSE06's electron–phonon coupling with the bands within 26 meV of the edge, uncorrected for the cell's charge, and a point charge's Sommerfeld factor at HSE06's harmonic mean mass. That analysis is by our own code. There is no spin–orbit coupling, dispersion term, vibrational entropy or narrowing of the gap by vibrations.", "lab_check": {"result": "This kind missed most of the marks that were set before it was compared with measurements. Only its levels passed. The figures are HSE06's, mostly for Si, Ge and GaN, and no gate oxide or silicon nitride was checked.", "levels": "Passed in HSE06 and DD-r²SCAN, and missed in the other two. 55 of 57 were found, and missed by 0.13 eV on average (10% of the gap), and by up to 0.67. DD-r²SCAN's missed by 0.13, HISS's by 0.18 and r²SCAN's by 0.28. Differences within a host missed by 0.14 eV, which is 90% of their mean size, though those over 0.2 eV had the right sign in 93% of pairs. The only three in oxides (Ga₂O₃ and ZnO) were all about 0.4 eV too shallow (34 to 71% of their depth). HSE06's gaps of GaN and AlN are 8% too narrow, and the other hybrids' 5 to 16% too wide. Oxides' gaps may be further off.", "relaxation_energies": "Missed. 20 were too large by 0.17 eV on average (53% of the measured mean), as an offset and not a factor, and the other hybrids' were larger still. In GaN about 0.07 eV of that comes from how the measured ones are defined. Changes within a host were good to 28%, and those over 0.1 eV had the right sign in 96% of pairs. Ten phonon energies were 37% too low, largely as they leave out the ions beyond the cell.", "light": "Missed. All 16 energies were too low, by 0.45 eV on average (17%; DD-r²SCAN's missed by 12% and HISS's by 11%) and by up to 1.3 in ZnO, though changes over 0.2 eV within a host all had the right sign. Ten widths in GaN were within 11% on average, but their order was unreliable.", "cross_sections": "Missed badly. 30 of 44 got a value. The 16 that release under three times their relaxation energy were off by a median factor of 10, and by up to 10⁵. The other 14 were off by a median factor of about 6,000, and by up to 10¹⁰ or more, nearly all too low, as were all 7 at attractive centres.", "barriers": "Missed. The cross-sections' own had a value for only 11, which missed by 0.02 eV on average, or as much as their size. Of the 16 classical barriers on the curves, 8 were under 0.1 eV, and the rest were 0.12 to 2.3 eV. So a high barrier or a small cross-section here doesn't show that the real capture is slow."}, "known_error": "A random sample, of 69 levels of 25 defects, was repeated in HSE06 in a cell about twice as large, at one k-point. In gaps over 2 eV the levels moved by 0.3% of the gap on average, the relaxation energies by 1.5% of their mean and the barriers by 5% of theirs. In narrower gaps those were 1.3%, 7% and 27%, the last mostly in a few cases. Cross-sections typically moved under twofold, but at worst by over 10⁵ (in Ge). By the later, fuller set of those repeats, about one in nine distances between the minima, and one in seven Huang–Rhys factors, moved by 10% or more. Searching 26 crossings in all coordinates changed their barriers by about 20% of their mean, and lowered 5 by over 0.1 eV. In a small cell, VASP's HSE06 repeated 172 sums of the two relaxation energies to 0.3% of their mean in the wider gaps, and to 0.5% in the narrower. In one more it ended in another electronic state, and was 55% higher. A barrier that rests on an extended curve is rough. Searching 47 defects again, with three times the random moves, found a state that was over 0.1 eV lower at 5 of their 154 stable charges (3%), all in oxides.", "definitions": "Q is the mass-weighted distance along the straight line from the higher charge's minimum (x = 0) to the lower's (x = 1). A charge's relaxation energy is its energy at the other's structure above its own minimum. Its phonon energy is from the cell's curvature along Q about that minimum, and its Huang–Rhys factor counts the phonons in its relaxation. A barrier on the curves is the least classical energy at which the two states meet, with the carrier at its band's edge. Tunnelling or a crossing off the line can make a real activation energy far lower, and a repulsive centre's field adds to it. Marcus's is (released − λ)²/4λ, for the mean relaxation energy λ, where the two are within twofold. A capture is inverted if it releases more than the final charge's relaxation energy. Light's energies are vertical ones, between the level and that band's edge. They're given where they lie in the gap and both charges keep the carrier on the defect, and don't show that it glows. A width is at half height, for a Gaussian. It takes one vibration along the line for all those in the cell, and so is narrower than they would give wherever soft and stiff ones both take part. A cross-section is for direct capture by many phonons alone, into one final structure, and is the coefficient over √(3kT/m), with the density-of-states mass. It leaves out capture through excited or hydrogen-like states, other vibrations, Auger capture and light, so a real one can be far larger. The carrier is taken to be in its band, though many oxides trap holes by themselves. A host's atom between the sites, with an empty site beside it, has sometimes just swung aside by about 1 Å, with its bonds whole. A small v is a vacancy.", "band_gap_eV": {"HSE06": 3.14, "DD-r²SCAN": 3.5, "HISS": 3.68, "r²SCAN": 2.61}, "level_above_valence_band_eV": {"HSE06": 1.55, "DD-r²SCAN": 1.74, "HISS": 1.87, "r²SCAN": 1.27}, "distance_between_the_minima_u½Å": {"HSE06": 1.15, "DD-r²SCAN": 1.17, "HISS": 1.16, "r²SCAN": 1.07}, "longest_move_of_an_atom_Å": {"HSE06": 0.11, "DD-r²SCAN": 0.11, "HISS": 0.1, "r²SCAN": 0.1}, "part_of_each_relaxation_energy_from_ions_beyond_the_cell_eV": 0.09, "states": [{"charge": -1, "net_spin_μB": 1, "structure_in_HSE06": "One Ca lies on a 4-fold site of Si, with 5 C at 2.24 to 2.96 Å.", "relaxation_energy_eV": {"HSE06": 0.4, "DD-r²SCAN": 0.44, "HISS": 0.51, "r²SCAN": 0.26}, "phonon_energy_meV": {"HSE06": 46, "DD-r²SCAN": 47, "HISS": 51, "r²SCAN": 41}, "Huang_Rhys_factor": {"HSE06": 7.5, "DD-r²SCAN": 8.1, "HISS": 8.9, "r²SCAN": 4.8}}, {"charge": -2, "net_spin_μB": 0, "structure_in_HSE06": "One Ca lies on a 4-fold site of Si, with 5 C at 2.23 to 3.02 Å.", "relaxation_energy_eV": {"HSE06": 0.46, "DD-r²SCAN": 0.48, "HISS": 0.53, "r²SCAN": 0.38}, "phonon_energy_meV": {"HSE06": 49, "DD-r²SCAN": 50, "HISS": 53, "r²SCAN": 47}, "Huang_Rhys_factor": {"HSE06": 8.3, "DD-r²SCAN": 8.6, "HISS": 9.0, "r²SCAN": 7.0}}], "electron_capture": {"reaction": "Ca_Si(-1) + e⁻ → Ca_Si(-2)", "centre": "repulsive", "energy_released_eV": {"HSE06": 1.59, "DD-r²SCAN": 1.76, "HISS": 1.81, "r²SCAN": 1.34}, "Marcus's_barrier_eV": {"HSE06": 0.78, "DD-r²SCAN": 0.92, "HISS": 0.81, "r²SCAN": 0.81}, "emitted_light_eV": {"HSE06": 1.13, "DD-r²SCAN": 1.28, "HISS": 1.29, "r²SCAN": 0.96}, "its_width_at_0_K_eV": {"HSE06": 0.4, "DD-r²SCAN": 0.41, "HISS": 0.43, "r²SCAN": 0.38}, "absorbed_light_that_frees_the_carrier_eV": {"HSE06": 1.99, "DD-r²SCAN": 2.19, "HISS": 2.32, "r²SCAN": 1.6}, "doubts_on_the_cross_section": "In HSE06 the capture releases over three times its relaxation energy, where one vibration gives far too little, and other routes usually take over.", "direct_multiphonon_cross_section_at_300_K_cm²": {"HSE06": 2.6e-22, "DD-r²SCAN": 3.1e-23, "HISS": 4.6e-23, "r²SCAN": 2.5e-21}, "its_range_among_the_hybrids_in_decades": 0.9, "in_HSE06": {"coupling_eV_per_u½Å": 0.02, "coupling_taken_at": "Ca_Si(-2)", "Sommerfeld_factor_at_300_K": 0.014, "coefficient_at_300_K_cm³_per_s": 5.1e-15, "cross_section_cm²": {"150 K": 2.7e-23, "450 K": 1.6e-21}, "its_activation_energy_near_300_K_eV": 0.1}}, "hole_capture": {"reaction": "Ca_Si(-2) + h⁺ → Ca_Si(-1)", "centre": "attractive", "energy_released_eV": {"HSE06": 1.55, "DD-r²SCAN": 1.74, "HISS": 1.87, "r²SCAN": 1.27}, "barrier_rests_on_an_extended_curve_in": "HSE06, DD-r²SCAN, HISS and r²SCAN", "Marcus's_barrier_eV": {"HSE06": 0.74, "DD-r²SCAN": 0.9, "HISS": 0.88, "r²SCAN": 0.7}, "emitted_light_eV": {"HSE06": 1.15, "DD-r²SCAN": 1.31, "HISS": 1.36, "r²SCAN": 1.01}, "its_width_at_0_K_eV": {"HSE06": 0.34, "DD-r²SCAN": 0.36, "HISS": 0.41, "r²SCAN": 0.28}, "absorbed_light_that_frees_the_carrier_eV": {"HSE06": 2.01, "DD-r²SCAN": 2.23, "HISS": 2.39, "r²SCAN": 1.65}, "doubts_on_the_cross_section": "In HSE06 the capture releases over three times its relaxation energy, where one vibration gives far too little, and other routes usually take over. With the coupling at Ca_Si(-2) instead, HSE06 gives 3.1e-20 cm². An attractive centre often captures much faster through its hydrogen-like states.", "direct_multiphonon_cross_section_at_300_K_cm²": {"HSE06": 7.2e-19, "DD-r²SCAN": 9.3e-20, "HISS": 3e-19, "r²SCAN": 7.7e-19}, "its_range_among_the_hybrids_in_decades": 0.9, "in_HSE06": {"coupling_eV_per_u½Å": 0.057, "coupling_taken_at": "Ca_Si(-1)", "Sommerfeld_factor_at_300_K": 27.0, "coefficient_at_300_K_cm³_per_s": 6.5e-12, "cross_section_cm²": {"150 K": 6.7e-19, "450 K": 1.4e-18}, "its_activation_energy_near_300_K_eV": 0.03}}, "agreement_between_methods": {"the_level_lies": {"in the gap's lower half": "HSE06, DD-r²SCAN and r²SCAN", "in the gap's upper half": "HISS"}, "the_lower_barrier_on_the_curves_is": {"the electron's": "HSE06, DD-r²SCAN, HISS and r²SCAN"}, "the_electron's_capture_is": {"inverted": "HSE06, DD-r²SCAN, HISS and r²SCAN"}, "the_hole's_capture_is": {"inverted": "HSE06, DD-r²SCAN, HISS and r²SCAN"}, "range_of_λ_among_the_hybrids_as_percent_of_its_mean": 19}, "atoms_in_HSE06": {"orbital_that_takes_the_carrier": "By Löwdin's projections at x = 0.5 and one k-point, which can make like atoms differ, it has 56% on C1 (mostly p) and 5% on C8 (mostly p), and 5% on the half of the atoms that is furthest from the defect.", "bonds_and_near_distances_that_change_most_Å_from_-1_to_-2": ["Si1–C1 1.863 → 1.796", "C5–Ca1 2.957 → 3.023", "Si3–C1 1.851 → 1.795", "C1–Si2 1.850 → 1.797", "Si2–C6 1.880 → 1.909", "Si3–C7 1.880 → 1.907"], "columns": "atom | place at x = 0, in Å from the defect's middle | move to x = 1, in Å | moments at x = 0 and 1, in μB | Bader charges likewise", "nearest_atoms": ["Ca1 | 0.00 0.00 0.00 | 0.01 0.10 0.05 | 0.09 0.00 | 1.36 1.36", "C1 | -0.01 -2.14 -0.65 | -0.01 0.10 0.02 | 0.49 0.00 | -2.33 -2.83", "C2 | -1.82 1.14 -0.61 | -0.03 0.01 -0.02 | 0.02 0.00 | -2.81 -2.83", "C3 | 1.82 1.15 -0.60 | 0.03 0.01 -0.02 | 0.01 0.00 | -2.81 -2.83", "C4 | 0.00 0.09 2.27 | 0.00 0.00 0.04 | 0.01 0.00 | -2.82 -2.83", "C5 | 0.00 0.09 -2.96 | 0.00 0.00 -0.02 | 0.02 0.00 | -2.82 -2.84", "Si1 | -0.01 -1.75 -2.47 | 0.00 0.00 0.07 | 0.04 0.00 | 2.85 2.86", "Si2 | 1.59 -2.63 0.15 | -0.07 0.01 -0.04 | 0.04 0.00 | 2.86 2.88", "Si3 | -1.60 -2.65 0.14 | 0.06 0.02 -0.04 | 0.04 0.00 | 2.86 2.87", "C6 | 1.54 -2.57 2.02 | 0.00 0.00 -0.01 | 0.00 0.00 | -2.86 -2.86", "C7 | -1.54 -2.57 2.02 | 0.00 0.00 -0.01 | 0.00 0.00 | -2.86 -2.86", "C8 | 1.55 -4.38 -0.50 | 0.02 -0.01 0.01 | 0.05 0.00 | -2.83 -2.88"]}, "curves_in_HSE06": {"columns": "x | Q in u½Å | the cell's energy in eV above its own minimum, of Ca_Si(-1) | of Ca_Si(-2). Brackets mark a point that the curve leaves out, as one charge's electrons are changing their state there or before it, and a dash one that wasn't obtained.", "points": ["-2.80 | -3.23 | 2.584 | 4.637", "-2.04 | -2.34 | 1.391 | 3.091", "-1.33 | -1.53 | 0.598 | 1.884", "-0.65 | -0.75 | 0.143 | 0.976", "0.00 | 0.00 | 0.000 | 0.368", "0.25 | 0.29 | 0.021 | 0.209", "0.50 | 0.58 | 0.083 | 0.094", "0.75 | 0.86 | 0.182 | 0.024", "1.00 | 1.15 | 0.311 | 0.000", "1.61 | 1.85 | (0.496) | 0.143", "2.25 | 2.59 | – | 0.603", "2.89 | 3.33 | – | 1.401", "3.57 | 4.11 | – | 2.599"]}, "host_crystal": {"primitive_cell_Å": ["3.0779 0.0000 0.0000", "-1.5390 2.6655 0.0000", "0.0000 0.0000 10.0772"], "supercell_matrix": [[0, 4, 0], [2, -1, -1], [-5, -2, 0]], "nearest_image_Å": 12.3, "means_over_directions_in_r²SCAN": {"optical_permittivity": 6.64, "static_permittivity": 10.0, "mean_longitudinal_optical_phonon_meV": 121}, "masses_of_one_band_and_valley_in_HSE06": {"electron": {"density_of_states": 0.35, "harmonic_mean": 0.34}, "hole": {"density_of_states": 1.6, "harmonic_mean": 0.68}}}, "run_times": ["HSE06 relaxation and search for lower electronic states in our DFT code, 3 runs (160 atoms): 18 to 22 s each on one H200.", "HSE06 in our DFT code: both charges' relaxations, the points of both curves, and the searches for lower electronic states (160 atoms): 177 s on one H200.", "HSE06 relaxation of the perfect supercell, and band edges in the primitive cell, in our DFT code (160 atoms): 12 s on one H200.", "HSE06 electron–phonon couplings with the band edges in our DFT code (160 atoms): 107 s on one H200.", "DD-r²SCAN in our DFT code: both charges' relaxations, the points of both curves, and the searches for lower electronic states (160 atoms): 184 s on one H200.", "DD-r²SCAN relaxation of the perfect supercell, and band edges in the primitive cell, in our DFT code (160 atoms): 15 s on one H100.", "HISS in our DFT code: both charges' relaxations, the points of both curves, and the searches for lower electronic states (160 atoms): 230 s on one H200.", "HISS relaxation of the perfect supercell, and band edges in the primitive cell, in our DFT code (160 atoms): 33 s on one H200.", "r²SCAN in our DFT code: both charges' relaxations, the points of both curves, and the searches for lower electronic states (160 atoms): 592 s on 32 vCPUs (AMD EPYC).", "r²SCAN relaxation of the perfect supercell, and band edges in the primitive cell, in our DFT code (160 atoms): 17 s on 32 vCPUs (AMD EPYC)."]}